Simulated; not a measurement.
{"formula": "InVO4", "space_group": "Cmcm", "property": "the elastic constants, and the bulk, shear and Young's moduli", "method": {"name": "small strains, starting from the crystal as relaxed in RPBE", "program": "our DFT code", "run_in": "RPBE", "as_run": ["Our DFT code strained the relaxed crystal, in RPBE."], "by_quantity": ["bulk modulus: RPBE, Hill's mean"], "in_general": "The cell is strained slightly along each independent direction, its atoms are relaxed, and the elastic constants are read from the stresses, in the ground state's own method and magnetic order. The moduli are Hill's means for a dense polycrystal at 0 K. They say how a perfect crystal gives at first, and nothing of when it yields or breaks. Our DFT code, VASP or ABINIT gives the forces and stresses, and our own scripts fit the constants to them. Outside our DFT code they also relax the atoms, and they correct VASP's stress for its cutoff."}, "notes": ["Our DFT code strained the relaxed crystal, in RPBE."], "values": {"bulk_modulus_in_GPa": 74, "shear_modulus_in_GPa": 39, "Young's_modulus_in_GPa": 99}, "structure": {"cell": {"a": 5.837, "b": 8.833, "c": 6.822}, "sites": [["In", "4a", 0, 0, 0], ["V", "4c", 0, 0.3547, 0.25], ["O", "8f", 0, 0.2439, 0.0508], ["O", "8g", 0.2439, 0.9688, 0.25]], "relaxed_in": "RPBE", "starting_structure": "a measured one from the Crystallography Open Database"}, "notes_on_the_results": {"notes": ["Elastic constants in GPa (atoms relaxed under strains of about 1%, x along a and y in the plane of a and b): C₁₁ = 179, C₁₂ = 56.9, C₁₃ = 57.7, C₂₂ = 100, C₂₃ = 34.5, C₃₃ = 121, C₄₄ = 40.4, C₅₅ = 39.3, C₆₆ = 34.0.", "A polycrystal, by Hill's mean: bulk modulus 74.0 GPa, shear modulus 38.9 GPa, Young's modulus 99.4 GPa, Poisson's ratio 0.28."]}, "run_times": {"this_calculation": ["Our DFT code, RPBE relaxation in a fixed cell for the elastic constants, 6 runs (12 atoms, 128 k-points): from 10 s to 19 s (both of those: 6 steps) on 16 vCPUs, summing to 93 s.", "Our DFT code, RPBE relaxation in a fixed cell for the elastic constants (12 atoms, 128 k-points, 3 steps): 35 s on 4 vCPUs (Intel Xeon).", "Together these used 27 vCPU-minutes."]}}